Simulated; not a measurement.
{"formula": "SrCu3Ge2", "space_group": "C2/m", "property": "electric field gradients and quadrupole couplings", "method": {"name": "r²SCAN", "program": "dft", "known_error": "In our tests on 74 crystals, 83 quadrupole couplings of various elements lay typically 10% from the measured ones, and within 25% four times in five, though small ones can be far off."}, "notes": ["The gradients are for atoms at rest. Vzz is the tensor's principal value of largest size. A coupling is the size of eQVzz/h, for the isotope's tabulated quadrupole moment Q (Stone, IAEA, INDC(NDS)-0833, 2021). A site's number counts its element's sites in the structure's order."], "caution": "Some of these results are doubtful; see the notes after them.", "values": {"sites": {"Sr": {"Vzz_1e21_V_per_m2": -1.55, "asymmetry": 0.35, "isotope": "87Sr", "quadrupole_coupling_size_MHz": 11.4, "highest_NQR_line_MHz": 1.89}, "Cu1": {"Vzz_1e21_V_per_m2": 0.38, "asymmetry": 0.63, "Vzz_axis": "at 85° to its shortest bond (to Ge)", "isotope": "63Cu", "quadrupole_coupling_size_MHz": 2.01, "highest_NQR_line_MHz": 1.07}, "Cu2": {"Vzz_1e21_V_per_m2": -1.38, "asymmetry": 0.85, "Vzz_axis": "along a", "isotope": "63Cu", "quadrupole_coupling_size_MHz": 7.34, "highest_NQR_line_MHz": 4.09}, "Cu3": {"Vzz_1e21_V_per_m2": -2.12, "asymmetry": 0.92, "Vzz_axis": "along its bonds to Cu and Ge", "isotope": "63Cu", "quadrupole_coupling_size_MHz": 11.3, "highest_NQR_line_MHz": 6.36}, "Ge1": {"Vzz_1e21_V_per_m2": -1.28, "asymmetry": 0.03, "isotope": "73Ge", "quadrupole_coupling_size_MHz": 6.05, "highest_NQR_line_MHz": 1.01}, "Ge2": {"Vzz_1e21_V_per_m2": 12.0, "asymmetry": 0.13, "isotope": "73Ge", "quadrupole_coupling_size_MHz": 56.8, "highest_NQR_line_MHz": 9.45}}}, "structure": {"cell": {"a": 15.727, "b": 4.081, "c": 7.242, "beta": 114.13}, "sites": [["Sr", "4i", 0.1513, 0, 0.072], ["Cu", "4i", 0.0307, 0, 0.37], ["Cu", "4i", 0.3117, 0, 0.5465], ["Cu", "4i", 0.4138, 0, 0.3594], ["Ge", "4i", 0.1841, 0, 0.6565], ["Ge", "4i", 0.4773, 0, 0.8053]], "relaxed_in": "r²SCAN", "starting_structure": "a calculated one from the Alexandria database"}, "ground_state": {"method": "r²SCAN", "program": "dft", "energy_above_hull_meV_per_atom": 56, "magnetic_order": "none"}, "notes_on_the_results": {"notes": ["At Cu1, a coarser mesh of k-points changes the gradient by 18%.", "At Cu2, a coarser mesh of k-points changes the gradient by 5%.", "By Löwdin's projections, Cu1's d orbitals hold 9.72 electrons, and dxy + dx²−y² − (dxz + dyz)/2 − dz² is −0.03, with z along the axis of Vzz; Cu2's d orbitals hold 9.72 electrons, and dxy + dx²−y² − (dxz + dyz)/2 − dz² is +0.03, with z along the axis of Vzz; Cu3's d orbitals hold 9.73 electrons, and dxy + dx²−y² − (dxz + dyz)/2 − dz² is +0.03, with z along the axis of Vzz. These counts move charge from anions to cations, so they compare only between sites with like neighbours, and to about 0.03 electron. A positive imbalance makes Vzz more positive, but uneven p orbitals, which aren't counted, often outweigh it.", "At Sr, Ge1 and Ge2, a coarser mesh of k-points may change the gradient by up to a quarter, or by 0.04 × 10²¹ V/m² where it is small.", "Where the asymmetry is near 1, Vzz's sign and axis say little."]}, "run_times": {"this_property": ["r²SCAN single point with electric field gradients, 2 runs (12 atoms): 32 s (432 k-points) and 54 s (1,024 k-points) on 16 vCPUs (Intel Xeon).", "r²SCAN single point (12 atoms, 432 k-points): 34 s on 16 vCPUs (Intel Xeon).", "Together these used 32 vCPU-minutes."]}}